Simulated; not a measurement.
{"formula": "CaBeP", "space_group": "P6_3/mmc", "property": "band gap", "method": {"name": "HSE06, without phonons or spin–orbit coupling", "program": "dft", "known_error": "In our tests HSE06 closed several narrow gaps, of up to 0.3 eV, and an optical one of 0.75 eV. A zero can also be false where the real crystal has a lower symmetry."}, "caution": "The crystal's structure or ground state is in some doubt; see the notes after the results.", "structure": {"cell": {"a": 3.712, "c": 8.542}, "sites": [["Ca", "2a", 0, 0, 0], ["Be", "2c", "1/3", "2/3", 0.25], ["P", "2d", "1/3", "2/3", 0.75]], "relaxed_in": "r²SCAN", "starting_structure": "a calculated one, made by putting other elements into a structure from the Materials Project or the Crystallography Open Database and relaxing it with the learned potential PET-OMat"}, "values": {"band_gap_eV": 0.0}, "ground_state": {"method": "r²SCAN", "program": "dft", "energy_above_hull_meV_per_atom": 93, "band_gap_eV": 0.0, "magnetic_order": "none"}, "notes_on_the_results": {"notes": ["The remaining notes are on the crystal's structure and ground state.", "Another structure of this formula, one from OQMD in space group P-6m2, lies 18 meV per atom below the crystal."]}, "run_times": {"this_property": ["HSE06 single point with band energies (6 atoms, 256 k-points, bands at 5 k-points): 15 s on 16 vCPUs (Intel Xeon)."]}}